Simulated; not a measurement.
{"formula": "Pb9TiO11", "space_group": "P4", "property": "refractive index and optical absorption", "method": {"name": "r²SCAN+rVV10 by independent particles, moved to HSE06's gap, without excitons, local fields, phonons or spin–orbit coupling", "program": "dft", "known_error": "In our tests on 54 crystals with direct gaps over 1.2 eV, it missed the refractive index measured below the gap by 3% on average, while Abbe numbers were about a quarter too high, and absorption near the edge was often only half the measured."}, "notes": ["Local fields would lower the index and the absorption most for light polarised perpendicular to its layers. In our tests on four layered semiconductors, that index less the one within the layers was 0.2 to 0.6 too high, so a large birefringence may be half the real one, and a small one many times too small or of the wrong sign. If p, d or f levels of Pb form a band edge, spin–orbit coupling mixes them, which can brighten a weak or forbidden transition, though not one that parity forbids, and can shrink the spread between polarisations.", "The onsets share the error of HSE06's gap. In our tests on 25 oxides of early transition metals to which it gave 2 to 4 eV, HSE06 missed the measured gap, mostly an edge of absorption, by 0.4 eV on average, and was usually too wide.", "Coordinates of k are in the reciprocal axes of the conventional cell.", "The remaining notes are on the crystal's structure and ground state.", "The gap in r²SCAN+rVV10 is typically 20 to 30% too narrow, by our tests.", "With spin–orbit coupling a gap in r²SCAN+rVV10 is usually too narrow, so it needn't be nearer the real one than the gap without."], "caution": "Some of these results are doubtful; see the notes after them.", "values": {"refractive_index_at_long_wavelengths": 2.47, "electronic_permittivity": 6.08, "refractive_index_at_589_nm": 2.63, "refractive_index_at_589_nm_by_polarisation": {"across c": 2.68, "along c": 2.51}, "birefringence_at_long_wavelengths": 0.135, "birefringence_at_589_nm": 0.166, "abbe_number": null, "onset_of_direct_absorption_at_1_per_μm_eV": 3.08, "onset_above_band_gap_eV": 0.67, "onset_of_direct_absorption_at_10_per_μm_eV": 3.7, "direct_absorption_at_589_nm_per_μm": 0, "efficiency_of_an_ideal_solar_cell_0.5_μm_thick_by_direct_absorption_percent": 5.0}, "structure": {"cell": {"a": 8.959, "c": 4.741}, "sites": [["Pb", "1a", 0, 0, 0], ["Pb", "4d", 0.1017, 0.3027, 0.5137], ["Pb", "4d", 0.1969, 0.6032, 0.0178], ["Ti", "1b", 0.5, 0.5, 0.7783], ["O", "1b", 0.5, 0.5, 0.1445], ["O", "2c", 0, 0.5, 0.7655], ["O", "4d", 0.1035, 0.8015, 0.756], ["O", "4d", 0.3024, 0.4041, 0.7497]], "relaxed_in": "r²SCAN+rVV10", "starting_structure": "a calculated one from the Alexandria database"}, "ground_state": {"method": "r²SCAN+rVV10", "program": "dft", "energy_above_hull_meV_per_atom": 64, "magnetic_order": "none"}, "notes_on_the_results": {"notes": ["Every transition is moved up by 0.45 eV, which makes the least direct gap 2.65 eV, as in HSE06. The band gap in HSE06 is 2.41 eV, and without phonons nothing is absorbed between the two.", "The transition across r²SCAN+rVV10's least direct gap, at a point near k = (0.46, 0.37, 0), is weak: its Kane energy 2|p|²/m is 0.11 eV, as a mean over polarisations (0.16 across c and 0.01 along c). The first transition at that point whose mean Kane energy is 1 eV or more lies 0.87 eV higher.", "Direct absorption that is under 1 per μm, but can still matter in a thick piece, begins at the least direct gap of 2.65 eV.", "Some polarisation reaches 1 per μm at 2.94 eV, and at 3.43 eV all of them do, a spread of 0.49 eV. By axis, it is first reached at 2.94 eV across c and 3.43 eV along c.", "Up to 10 eV, the mean ε₂, smoothed, has peaks of 10 at 4.7 eV and 6.2 at 7.5 eV.", "The mean index rises by 0.1443 from 656 to 486 nm, for an Abbe number of 11.3, which doesn't count, since the crystal absorbs at or near those wavelengths.", "Sunlight (AM1.5G) offers 7.3 mA/cm² above the band gap of 2.41 eV, of which a film 500 nm thick on a mirror, with no reflection at its front, absorbs 2.6 by direct transitions. With only the radiative loss of a perfect absorber with that gap, a film's efficiency would be 5.0%.", "Spin–orbit coupling, which is left out, narrows the band gap by 0.10 eV, and may move the onsets by as much."]}, "run_times": {"this_property": ["HSE06 single point with band energies (21 atoms, 45 k-points, bands at 4 k-points): 66 s on 16 vCPUs (Intel Xeon).", "r²SCAN+rVV10 single point with independent-particle optics, 2 runs (21 atoms, 54 k-points): 66 s (1 k-point for the optics, 38 empty bands) and 12 min (81 empty bands) on 4 vCPUs (AMD EPYC).", "Together these used 72 vCPU-minutes."]}}